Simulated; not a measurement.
{"formula": "RhSb", "space_group": "Pnma", "property": "optical response and colour of a metal", "method": {"name": "r²SCAN", "program": "dft", "known_error": "In our tests on 21 metals, its reflectance near 633 nm missed the measured one by 4 percentage points in the median, but by 19 to 28 in copper, TiN and AuAl₂, and in an earlier test by 38 in VN."}, "notes": ["The spectrum is that of independent particles, without local fields or spin–orbit coupling. The free electrons' damping isn't calculated, but taken as 0.1 eV. The transitions between bands are smeared by 0.1 eV, and their lifetimes, which would smooth peaks and dips, are left out.", "A reflectance is a flat surface's at normal incidence, and the colour is that of its mirror reflection in daylight. They and ε are means over polarisations. The film is free-standing and has that mean ε, and the sunlight is AM1.5G. The sphere is far smaller than the wavelength, and a value for a range is a mean over photon energy.", "The lowest plasmon is taken as the first energy at which ε₁ rises through zero with an ε₂ under 2, or under 5 if that zero is sharp. The strongest peak of energy loss can lie far higher. Over 8 eV ε₁ often grazes zero, so the plasmon can be many eV wide, and another zero could have counted. Its energy hasn't been tested against measurement."], "values": {"unscreened_plasma_energy_of_free_electrons_eV": 3.58, "least_unscreened_plasma_energy_over_polarisations_eV": 3.37, "polarisation_of_plasmon_and_onset": "along b", "lowest_plasmon_eV": 19.89, "interband_onset_eV": null, "reflectance_percent": {"450 nm": 44, "550 nm": 51, "633 nm": 52, "650 nm": 52}, "permittivity_at_633_nm": {"ε1": 6.5, "ε2": 22}, "interband_ε2": {"0.5 eV": 42, "0.75 eV": 22, "1 eV": 14, "1.25 eV": 16, "1.5 eV": 18, "2 eV": 21, "3 eV": 14, "5 eV": 14}, "colour_CIELAB": {"L*": 76, "a*": 0, "b*": 6, "C*": 7}, "sunlight_absorbed_by_an_opaque_piece_percent": 50, "daylight_through_a_10_nm_film_percent": 25, "width_of_hyperbolic_range_eV": 0.0, "absorption_of_a_small_sphere_in_water_um2_per_um3": {"400 to 700 nm": 13, "700 to 1350 nm": 5.1}, "mean_interband_ε2_from_800_to_2500_nm": 21}, "structure": {"cell": {"a": 6.005, "b": 3.876, "c": 6.403}, "sites": [["Rh", "4c", 0.0051, 0.25, 0.1961], ["Sb", "4c", 0.1978, 0.25, 0.5901]], "relaxed_in": "r²SCAN", "starting_structure": "a measured one from the Crystallography Open Database"}, "ground_state": {"method": "r²SCAN", "program": "dft", "energy_above_hull_meV_per_atom": 0, "magnetic_order": "none"}, "notes_on_the_results": {"notes": ["The free electrons' plasma energy is 3.58 eV (3.4 along a, 3.9 along b and 3.4 along c). The plasmon is given for light polarised along b, where the crystal conducts best. That polarisation's ε₁ first rises through zero at 1.03 eV, but with an ε₂ of 19 that is too damped to count as a plasmon. The lowest zero that is sharp, or has little loss, is the plasmon at 19.89 eV.", "Up to 8 eV, the mean ε₂ of the transitions between bands has a local peak of 22 at 1.9 eV. For light polarised along b, the ε₂ of the transitions between bands is already over 1 at 0.3 eV, the lowest energy that is looked at, so no onset is given. A clear window, in which it stays under 1 just above the plasmon, is looked for only where the plasmon lies under 5 eV.", "At 633 nm, by axis, ε is 13 + 14i along a, −2.2 + 25i along b and 8.4 + 27i along c. Depending on the polarisation, it reflects 43% along a, 59% along b and 55% along c, a contrast of 15 points by the unrounded values.", "The absorption of a small sphere of it in water has no strong, clear peak between 0.5 and 5 eV, but rises to 37 μm² per μm³ by 5 eV. The sphere's plasmon needs ε₁ near −3.5 and a small ε₂.", "From 1.89 eV to 2.53 eV, ε₁ is negative for one polarisation and positive for another, and that is the widest of several such stretches. But to count as hyperbolic it has to be larger in size than ε₂ in both, and no such range is 0.05 eV wide. Within that stretch it comes nearest at 2.28 eV, where ε is 16 + 18i along a, −2.0 + 17i along b and 0.07 + 17i along c."]}, "run_times": {"this_property": ["r²SCAN single point with independent-particle optics (8 atoms, 400 k-points, 64 empty bands): 27 min on 4 vCPUs (AMD EPYC)."]}}